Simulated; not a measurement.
{"formula": "Zr3Ag", "space_group": "Imm2", "property": "plasma frequency and Fermi velocity", "method": {"name": "r²SCAN", "program": "The DFT code and BoltzTraP2 26.3.1", "known_error": "In our tests on 28 metals, its plasma frequencies missed the measured ones by 13% in the median and were mostly too high, most of all in the magnets Fe and FeSn, at 1.7 and 2.6 times the measured."}, "notes": ["BoltzTraP2 interpolated the bands from 965 irreducible k-points. The sums over the Fermi surface are at 300 K, without spin–orbit coupling. The plasma frequency is Drude's, unscreened. All electrons are taken to have one mean free path λ, which isn't calculated. Correlations that make electrons heavier are left out."], "values": {"plasma_frequency_eV": 3.06, "rms_fermi_velocity_1e5_m_per_s": 2.69, "resistivity_times_mean_free_path_1e-16_ohm_m2": 15.6, "lowest_plasma_frequency_eV": 2.94, "highest_plasma_frequency_eV": 3.27, "resistivity_times_mean_free_path_along_best_axis_1e-16_ohm_m2": 13.6, "resistivity_times_mean_free_path_along_worst_axis_1e-16_ohm_m2": 17.5}, "structure": {"cell": {"a": 3.205, "b": 9.969, "c": 5.422}, "sites": [["Zr", "2a", 0, 0, 0], ["Zr", "4d", 0, 0.2281, 0.3937], ["Ag", "2b", 0, 0.5, 0.0484]], "relaxed_in": "r²SCAN", "starting_structure": "a calculated one from the Alexandria database"}, "ground_state": {"method": "r²SCAN", "program": "dft", "energy_above_hull_meV_per_atom": 89, "magnetic_order": "none"}, "notes_on_the_results": {"notes": ["The plasma frequency is 3.27 eV along a, 2.96 along b and 2.94 along c, with a root mean square of 3.06. On their own k-mesh, these sums have 1.07 states per eV and atom at the Fermi level.", "The resistivity times λ is 13.6 × 10⁻¹⁶ Ω m² along a, 16.4 along c and 17.5 along b, with a harmonic mean of 15.6.", "The remaining notes are on the crystal's structure and ground state.", "Another structure of this formula, one built by analogy with a form of Zr₃Au, in space group Pm-3n, lies 24 meV per atom below the crystal."]}, "run_times": {"this_property": ["r²SCAN single point with band energies, 4 runs (4 atoms, 480 k-points): from 16 s (bands at 372 k-points) to 25 s (bands at 320 k-points) on 4 vCPUs (AMD EPYC), summing to 82 s.", "r²SCAN single point with band energies (4 atoms, 480 k-points, bands at 965 k-points): 13 s on 16 vCPUs (AMD EPYC).", "BoltzTraP2, band interpolation and Boltzmann transport, 3 runs (4 atoms, 5 bands): from 3 s (159 irreducible k-points) to 6 s (965 irreducible k-points) on 4 vCPUs (Intel Xeon), summing to 12 s.", "Together these used 9.7 vCPU-minutes."]}}